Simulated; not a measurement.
{"formula": "PuPdP", "space_group": "P6_3/mmc", "property": "effective masses", "method": {"name": "r²SCAN without spin–orbit coupling or phonons, as the bare bands' conductivity masses, averaged over each edge's carriers at 300 K", "program": "The DFT code and BoltzTraP2 26.3.1", "known_error": "Our tests don't cover masses that fail their checks, or that are from a gap under 0.1 eV."}, "notes": ["The magnetic cell is 4 times as large as the crystal's primitive cell. That folds the bands, so the next band can be the same one, brought from another wavevector.", "In reality an actinide's 5f bands are much changed by spin–orbit coupling and by correlation, which are left out, so the figures for any edge that is made of them are only a rough guide.", "The remaining notes are on the crystal's structure and ground state.", "A partly filled 5f shell has several states in r²SCAN, and a calculation can end in one that is up to 0.1 eV per atom above the lowest, with another gap and another ranking of the magnetic orders. In our tests, r²SCAN's volumes for metals with moments on plutonium ran from 6% too small to 10% too large.", "The ground state's moments on plutonium are the spins alone, without the orbital moments that spin–orbit coupling brings. The real moments on plutonium, and their order, may be quite different, and in many such metals they vanish.", "r²SCAN can choose the wrong magnetic order, or give one to a crystal that really has none."], "caution": "Some of these results are doubtful; see the notes after them.", "values": {"electron_mass_mₑ": null, "hole_mass_mₑ": null}, "structure": {"cell": {"a": 4.205, "c": 7.695}, "sites": [["Pu", "2a", 0, 0, 0], ["Pd", "2c", "1/3", "2/3", 0.25], ["P", "2d", "1/3", "2/3", 0.75]], "relaxed_in": "r²SCAN", "starting_structure": "a calculated one from the Alexandria database"}, "ground_state": {"method": "r²SCAN", "program": "dft", "energy_above_hull_meV_per_atom": 0, "magnetic_order": "antiferromagnetic"}, "notes_on_the_results": {"notes": ["Carrier masses, by BoltzTraP2 on the DFT code's bands in r²SCAN without spin–orbit coupling, whose gap is 0.09 eV. They are averaged over the carriers in all of a band edge's valleys at 300 K, with one relaxation time, and over magnetic domains. The figures in these notes are only a guide, and aren't given as values.", "Electrons: 10.6 mₑ in the ab plane and 6.55 along c, with a harmonic mean of 8.80. Their density-of-states mass, with all bands and valleys, is 10.9 mₑ. At the edge's own wavevector, the next band of its spin lies 0.02 eV higher. Among the states within 0.1 eV of the edge, that vertical distance falls to zero.", "Holes: 4.32 mₑ in the ab plane and 0.71 along c, with a harmonic mean of 1.60. Their density-of-states mass, with all bands and valleys, is 1.87 mₑ. At the edge's own wavevector, the next band of its spin lies 0.24 eV lower. Among the states within 0.1 eV of the edge, that vertical distance falls to about 0.13 eV.", "With a gap under 0.1 eV the masses are unsure, since a slight error in the levels could close it, or change a light mass greatly.", "The remaining notes are on the crystal's structure and ground state.", "In r²SCAN, a gap as narrow as this crystal's is often half the real one, or less."]}, "run_times": {"this_property": ["r²SCAN single point with band energies, 9 runs (24 atoms, 252 k-points, spin-polarised): from 3.2 min (bands at 1 k-point) to 5.9 min (bands at 173 k-points) on 32 vCPUs, summing to 35 min.", "BoltzTraP2, band interpolation and Boltzmann transport (24 atoms, 38 bands, 554 irreducible k-points): 23 s on 4 vCPUs (Intel Xeon).", "Together these used 19 vCPU-hours."]}}